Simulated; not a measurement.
{"formula": "Mn2ZnGa2", "space_group": "C2/m", "property": "magnetic moments under pressure", "method": {"name": "r²SCAN, from cells of slightly less and more volume with the shape and atoms relaxed, at 0 K", "program": "dft", "known_error": "In our tests of r²SCAN on three strongly magnetic metals, the net moment's fall with pressure was within 12% of the measured one in two of them, but three times too small in YFe₂, and in 29 crystals whose d ln m/d ln V was 1 or more, another meta-GGA found no magnetic order in half, and typically differed by a factor of two in the rest."}, "notes": ["r²SCAN can give V, Cr or Mn moments that are too large, or that the real metal lacks, and may then make it far too soft. In one test, on ten metals in which a third or more of the atoms were of those elements and had at least 1 μB, three bulk moduli were 24 to 43% below the measured ones, and the rest within 18%.", "The remaining notes are on the crystal's structure and ground state.", "r²SCAN can give a metal moments that are too large, or that the real one lacks, and can choose the wrong order.", "r²SCAN's large moments on Mn made several metals' volumes over 5% too large in our tests."], "caution": "Some of these results are doubtful; see the notes after them.", "values": {"log_moment_slope_with_log_volume": 0.72, "hydrostatic_bulk_modulus_GPa": 63.7}, "structure": {"cell": {"a": 4.056, "b": 3.915, "c": 9.83, "beta": 91.05}, "sites": [["Mn", "4i", 0.2465, 0, 0.4093], ["Zn", "2a", 0, 0, 0], ["Ga", "4i", 0.2783, 0, 0.7774]], "relaxed_in": "r²SCAN", "starting_structure": "a calculated one from the Alexandria database"}, "ground_state": {"method": "r²SCAN", "program": "dft", "energy_above_hull_meV_per_atom": 145, "magnetic_order": "antiferromagnetic"}, "notes_on_the_results": {"notes": ["With 2% less and more volume (steps of 0.02 in ln V), and the shape and atoms relaxed, in the same magnetic order, the pressure changes by +1.26 and −1.29 GPa, which is a bulk modulus of 63.7 GPa. Each 1% of volume changes a by 0.30%, b by 0.35% and c by 0.35%, and the angles too.", "The integral of the spin density's size, which is 1.61 μB per atom, changes by −1.64% when squeezed and by +1.26% when stretched, so d ln m/d ln V is 0.72.", "Its elastic constants give a hydrostatic bulk modulus of 68.6 GPa instead, so the modulus and any slopes are rough."]}, "run_times": {"this_property": ["r²SCAN relaxation in a fixed cell, 9 runs (10 atoms, 648 k-points, spin-polarised): from 30 s (1 step) to 78 s (4 steps) on 16 vCPUs (Intel Xeon), summing to 7.0 min."]}}